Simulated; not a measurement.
{"material": "amorphous Si₀.₆Hf₀.₄O₁.₇₁N₀.₁₉ on 4H-SiC", "family": "amorphous insulators on GaN and silicon carbide", "design": {"channel": "4H-SiC", "host": "Si", "guest": "Hf", "share": 0.4, "nitrogen": 0.1}, "what": "one periodic stack of amorphous Si₀.₆Hf₀.₄O₁.₇₁N₀.₁₉ and 4H-SiC(0001), with two interfaces", "formula": "Hf14C120H24N8O70Si141", "method": "Quenched from the melt with the learned potential PET-MAD, and partly relaxed in r²SCAN with the channel's inner planes held. The barriers use this stack's line-up, HSE06 edges for the channel, and dielectric-dependent PBE0 edges for the vibrating glass. The channel is two mirrored halves, whose backs are capped with hydrogen and face each other across a gap.", "check_against_measurements": {"summary": "Barriers for holes were compared with 18 photoemission values from three groups, mostly of simple oxides on GaN. A change of insulator within one group's values was 0.63 eV off, against 1.03 eV for predicting no change, but among the metal oxides alone it was hardly better than predicting no change. Barriers for electrons failed the same check (1.6 eV off, no better than no change), and oxynitrides, the interface's own dipole and the other properties are unchecked.", "properties": {"barrier for holes": {"bar": "missed, with an error in a change of 0.63 eV, where 0.5 was allowed and predicting no change gives 1.03", "least_change_taken_as_resolved": "0.65 eV"}}, "failed": {"barrier for electrons": "an error in a change of 1.63 eV, against a bar of 0.50 and 1.60 for predicting no change"}}, "known_limit": "Against 12 measured cases on GaN and SiC, ten of this method's conduction edges were within about 0.8 eV, as often high as low. MgO's was about 3 eV too low, and that of an oxide of Al and Ti 1.5 eV too high. So a change in the barrier for electrons between insulators was no better than predicting none.", "caveats": ["By our own rule, a cell is partly crystallised if its cations' strongest Bragg peak is over half a perfect crystal's. Glassy ones have 0.15 to 0.4 of it, and some lie between.", "The hybrid's gaps of these glasses can miss those of real films by about 2 eV either way. Silica's is 9.9 eV against a measured 8.9 (Afanas'ev and Stesmans, 2000), and MgO's barriers on GaN are 2.3 eV for holes and 0.1 for electrons, against a measured 1.2 and 2.8 (Supardan and colleagues, 2019)."], "against_photoemission": "This very pair wasn't compared. In the check's SiO₂ on 4H-SiC, the insulator's conduction edge over the channel's valence edge is 0.13 eV above one group's measured value, and the barrier for holes is 0.88 eV above one group's measured value. Nitrogen moves the valence edge, and this design may miss by another amount.", "quench_ps": 13.8, "partly_crystallised": false, "strongest_bragg_peak_of_the_cations": 0.266, "barriers_ev": {"electrons": 1.88, "holes": 2.144}, "r2scan_gap_at_one_k_point_ev": 0.7, "largest_force_left_ev_angstrom": 0.135, "structure_from_learned_potential": {"lattice_angstrom": [[9.228, 5.328, 0.0], [-9.228, 5.328, 0.0], [0.0, 0.0, 44.722]], "sites_fractional": [["Si", 0.0027, 0.5036, 0.6134], ["Si", 0.172, 0.837, 0.6129], ["Si", 0.0052, 0.0059, 0.6137], ["Si", 0.1709, 0.3378, 0.6127], ["Si", 0.3363, 0.6725, 0.6133], ["Si", 0.3354, 0.1702, 0.6115], ["Si", 0.5036, 0.5011, 0.6124], ["Si", 0.6666, 0.8355, 0.6127], ["Si", 0.5009, 0.0033, 0.6112], ["Si", 0.6629, 0.337, 0.6143], ["Si", 0.8376, 0.6707, 0.6154], ["Si", 0.8366, 0.1731, 0.6125], ["C", 0.1688, 0.6696, 0.5986], ["C", 0.3352, 0.0032, 0.5978], ["C", 0.1686, 0.1712, 0.5982], ["C", 0.3371, 0.5051, 0.5994], ["C", 0.5021, 0.837, 0.598], ["C", 0.5007, 0.3363, 0.5976], ["C", 0.6706, 0.6698, 0.5996], ["C", 0.8353, 0.0032, 0.5999], ["C", 0.6682, 0.171, 0.5992], ["C", 0.8342, 0.5031, 0.6001], ["C", 0.0033, 0.8367, 0.6003], ["C", 0.0039, 0.3369, 0.5986], ["Si", 0.1668, 0.6671, 0.5567], ["Si", 0.3334, 0.0003, 0.5561], ["Si", 0.1667, 0.1675, 0.5564], ["Si", 0.3338, 0.5008, 0.5567], ["Si", 0.5001, 0.8337, 0.5562], ["Si", 0.5003, 0.3339, 0.5562], ["Si", 0.6677, 0.667, 0.5569], ["Si", 0.8337, 0.0006, 0.557], ["Si", 0.6669, 0.1676, 0.5567], ["Si", 0.8333, 0.5008, 0.5574], ["Si", 0.0004, 0.8334, 0.5573], ["Si", 0.0007, 0.3339, 0.5565], ["C", 0.1667, 0.5, 0.5425], ["C", 0.3333, 0.8333, 0.5425], ["C", 0.1667, 1.0, 0.5425], ["C", 0.3333, 0.3333, 0.5425], ["C", 0.5, 0.6667, 0.5425], ["C", 0.5, 0.1667, 0.5425], ["C", 0.6667, 0.5, 0.5425], ["C", 0.8333, 0.8333, 0.5425], ["C", 0.6667, 1.0, 0.5425], ["C", 0.8333, 0.3333, 0.5425], ["C", 0.0, 0.6667, 0.5425], ["C", 0.0, 0.1667, 0.5425], ["Si", 0.1667, 0.5, 0.5002], ["Si", 0.3333, 0.8333, 0.5002], ["Si", 0.1667, 1.0, 0.5002], ["Si", 0.3333, 0.3333, 0.5002], ["Si", 0.5, 0.6667, 0.5002], ["Si", 0.5, 0.1667, 0.5002], ["Si", 0.6667, 0.5, 0.5002], ["Si", 0.8333, 0.8333, 0.5002], ["Si", 0.6667, 1.0, 0.5002], ["Si", 0.8333, 0.3333, 0.5002], ["Si", 0.0, 0.6667, 0.5002], ["Si", 0.0, 0.1667, 0.5002], ["C", 0.1667, 0.6667, 0.4861], ["C", 0.3333, 0.0, 0.4861], ["C", 0.1667, 0.1667, 0.4861], ["C", 0.3333, 0.5, 0.4861], ["C", 0.5, 0.8333, 0.4861], ["C", 0.5, 0.3333, 0.4861], ["C", 0.6667, 0.6667, 0.4861], ["C", 0.8333, 0.0, 0.4861], ["C", 0.6667, 0.1667, 0.4861], ["C", 0.8333, 0.5, 0.4861], ["C", 0.0, 0.8333, 0.4861], ["C", 0.0, 0.3333, 0.4861], ["Si", 0.1667, 0.6667, 0.4439], ["Si", 0.3333, 0.0, 0.4439], ["Si", 0.1667, 0.1667, 0.4439], ["Si", 0.3333, 0.5, 0.4439], ["Si", 0.5, 0.8333, 0.4439], ["Si", 0.5, 0.3333, 0.4439], ["Si", 0.6667, 0.6667, 0.4439], ["Si", 0.8333, 0.0, 0.4439], ["Si", 0.6667, 0.1667, 0.4439], ["Si", 0.8333, 0.5, 0.4439], ["Si", 0.0, 0.8333, 0.4439], ["Si", 0.0, 0.3333, 0.4439], ["C", 1.0, 0.5, 0.4299], ["C", 0.1667, 0.8333, 0.4299], ["C", 0.0, 0.0, 0.4299], ["C", 0.1667, 0.3333, 0.4299], ["C", 0.3333, 0.6667, 0.4299], ["C", 0.3333, 0.1667, 0.4299], ["C", 0.5, 0.5, 0.4299], ["C", 0.6667, 0.8333, 0.4299], ["C", 0.5, 1.0, 0.4299], ["C", 0.6667, 0.3333, 0.4299], ["C", 0.8333, 0.6667, 0.4299], ["C", 0.8333, 0.1667, 0.4299], ["Si", 1.0, 0.5, 0.3876], ["Si", 0.1667, 0.8333, 0.3876], ["Si", 0.0, 0.0, 0.3876], ["Si", 0.1667, 0.3333, 0.3876], ["Si", 0.3333, 0.6667, 0.3876], ["Si", 0.3333, 0.1667, 0.3876], ["Si", 0.5, 0.5, 0.3876], ["Si", 0.6667, 0.8333, 0.3876], ["Si", 0.5, 1.0, 0.3876], ["Si", 0.6667, 0.3333, 0.3876], ["Si", 0.8333, 0.6667, 0.3876], ["Si", 0.8333, 0.1667, 0.3876], ["C", 0.1667, 0.6667, 0.3735], ["C", 0.3333, 0.0, 0.3735], ["C", 0.1667, 0.1667, 0.3735], ["C", 0.3333, 0.5, 0.3735], ["C", 0.5, 0.8333, 0.3735], ["C", 0.5, 0.3333, 0.3735], ["C", 0.6667, 0.6667, 0.3735], ["C", 0.8333, 0.0, 0.3735], ["C", 0.6667, 0.1667, 0.3735], ["C", 0.8333, 0.5, 0.3735], ["C", 0.0, 0.8333, 0.3735], ["C", 0.0, 0.3333, 0.3735], ["H", 0.1667, 0.6667, 0.3495], ["H", 0.3333, 0.0, 0.3495], ["H", 0.1667, 0.1667, 0.3495], ["H", 0.3333, 0.5, 0.3495], ["H", 0.5, 0.8333, 0.3495], ["H", 0.5, 0.3333, 0.3495], ["H", 0.6667, 0.6667, 0.3495], ["H", 0.8333, 0.0, 0.3495], ["H", 0.6667, 0.1667, 0.3495], ["H", 0.8333, 0.5, 0.3495], ["H", 0.0, 0.8333, 0.3495], ["H", 0.0, 0.3333, 0.3495], ["Si", 0.9905, 0.4896, 0.9979], ["Si", 0.1642, 0.8349, 0.0066], ["Si", 0.9997, 0.0051, 0.0004], ["Si", 0.1587, 0.3308, 0.9998], ["Si", 0.3283, 0.6733, 0.9972], ["Si", 0.3305, 0.1741, 0.0009], ["Si", 0.4881, 0.5031, 0.0009], ["Si", 0.6665, 0.8397, 0.9991], ["Si", 0.5043, 0.0057, 0.0002], ["Si", 0.6623, 0.3435, 0.0005], ["Si", 0.8357, 0.6624, 0.9981], ["Si", 0.8318, 0.169, 0.0055], ["C", 0.1596, 0.6645, 0.0123], ["C", 0.3336, 0.0028, 0.0127], ["C", 0.1638, 0.1685, 0.0154], ["C", 0.323, 0.5042, 0.014], ["C", 0.4971, 0.8346, 0.0133], ["C", 0.4958, 0.3389, 0.0149], ["C", 0.6672, 0.669, 0.0111], ["C", 0.8315, 0.9992, 0.0155], ["C", 0.6634, 0.1736, 0.015], ["C", 0.833, 0.5006, 0.0145], ["C", 0.9964, 0.8339, 0.0131], ["C", 0.9984, 0.3346, 0.0158], ["Si", 0.1653, 0.6651, 0.0562], ["Si", 0.3339, 0.0007, 0.0567], ["Si", 0.1662, 0.1678, 0.0567], ["Si", 0.3312, 0.5009, 0.0561], ["Si", 0.4995, 0.8328, 0.0559], ["Si", 0.4993, 0.3348, 0.0566], ["Si", 0.667, 0.6671, 0.0553], ["Si", 0.8331, 0.9994, 0.0571], ["Si", 0.6659, 0.1683, 0.0569], ["Si", 0.8333, 0.4997, 0.0563], ["Si", 0.9987, 0.8329, 0.0567], ["Si", 0.0004, 0.3341, 0.0571], ["C", 0.1667, 0.5, 0.0703], ["C", 0.3333, 0.8333, 0.0703], ["C", 0.1667, 1.0, 0.0703], ["C", 0.3333, 0.3333, 0.0703], ["C", 0.5, 0.6667, 0.0703], ["C", 0.5, 0.1667, 0.0703], ["C", 0.6667, 0.5, 0.0703], ["C", 0.8333, 0.8333, 0.0703], ["C", 0.6667, 1.0, 0.0703], ["C", 0.8333, 0.3333, 0.0703], ["C", 0.0, 0.6667, 0.0703], ["C", 0.0, 0.1667, 0.0703], ["Si", 0.1667, 0.5, 0.1126], ["Si", 0.3333, 0.8333, 0.1126], ["Si", 0.1667, 1.0, 0.1126], ["Si", 0.3333, 0.3333, 0.1126], ["Si", 0.5, 0.6667, 0.1126], ["Si", 0.5, 0.1667, 0.1126], ["Si", 0.6667, 0.5, 0.1126], ["Si", 0.8333, 0.8333, 0.1126], ["Si", 0.6667, 1.0, 0.1126], ["Si", 0.8333, 0.3333, 0.1126], ["Si", 0.0, 0.6667, 0.1126], ["Si", 0.0, 0.1667, 0.1126], ["C", 0.1667, 0.6667, 0.1267], ["C", 0.3333, 0.0, 0.1267], ["C", 0.1667, 0.1667, 0.1267], ["C", 0.3333, 0.5, 0.1267], ["C", 0.5, 0.8333, 0.1267], ["C", 0.5, 0.3333, 0.1267], ["C", 0.6667, 0.6667, 0.1267], ["C", 0.8333, 0.0, 0.1267], ["C", 0.6667, 0.1667, 0.1267], ["C", 0.8333, 0.5, 0.1267], ["C", 0.0, 0.8333, 0.1267], ["C", 0.0, 0.3333, 0.1267], ["Si", 0.1667, 0.6667, 0.1689], ["Si", 0.3333, 0.0, 0.1689], ["Si", 0.1667, 0.1667, 0.1689], ["Si", 0.3333, 0.5, 0.1689], ["Si", 0.5, 0.8333, 0.1689], ["Si", 0.5, 0.3333, 0.1689], ["Si", 0.6667, 0.6667, 0.1689], ["Si", 0.8333, 0.0, 0.1689], ["Si", 0.6667, 0.1667, 0.1689], ["Si", 0.8333, 0.5, 0.1689], ["Si", 0.0, 0.8333, 0.1689], ["Si", 0.0, 0.3333, 0.1689], ["C", 1.0, 0.5, 0.1829], ["C", 0.1667, 0.8333, 0.1829], ["C", 0.0, 0.0, 0.1829], ["C", 0.1667, 0.3333, 0.1829], ["C", 0.3333, 0.6667, 0.1829], ["C", 0.3333, 0.1667, 0.1829], ["C", 0.5, 0.5, 0.1829], ["C", 0.6667, 0.8333, 0.1829], ["C", 0.5, 1.0, 0.1829], ["C", 0.6667, 0.3333, 0.1829], ["C", 0.8333, 0.6667, 0.1829], ["C", 0.8333, 0.1667, 0.1829], ["Si", 1.0, 0.5, 0.2252], ["Si", 0.1667, 0.8333, 0.2252], ["Si", 0.0, 0.0, 0.2252], ["Si", 0.1667, 0.3333, 0.2252], ["Si", 0.3333, 0.6667, 0.2252], ["Si", 0.3333, 0.1667, 0.2252], ["Si", 0.5, 0.5, 0.2252], ["Si", 0.6667, 0.8333, 0.2252], ["Si", 0.5, 1.0, 0.2252], ["Si", 0.6667, 0.3333, 0.2252], ["Si", 0.8333, 0.6667, 0.2252], ["Si", 0.8333, 0.1667, 0.2252], ["C", 0.1667, 0.6667, 0.2393], ["C", 0.3333, 0.0, 0.2393], ["C", 0.1667, 0.1667, 0.2393], ["C", 0.3333, 0.5, 0.2393], ["C", 0.5, 0.8333, 0.2393], ["C", 0.5, 0.3333, 0.2393], ["C", 0.6667, 0.6667, 0.2393], ["C", 0.8333, 0.0, 0.2393], ["C", 0.6667, 0.1667, 0.2393], ["C", 0.8333, 0.5, 0.2393], ["C", 0.0, 0.8333, 0.2393], ["C", 0.0, 0.3333, 0.2393], ["H", 0.1667, 0.6667, 0.2632], ["H", 0.3333, 0.0, 0.2632], ["H", 0.1667, 0.1667, 0.2632], ["H", 0.3333, 0.5, 0.2632], ["H", 0.5, 0.8333, 0.2632], ["H", 0.5, 0.3333, 0.2632], ["H", 0.6667, 0.6667, 0.2632], ["H", 0.8333, 0.0, 0.2632], ["H", 0.6667, 0.1667, 0.2632], ["H", 0.8333, 0.5, 0.2632], ["H", 0.0, 0.8333, 0.2632], ["H", 0.0, 0.3333, 0.2632], ["O", 0.0786, 0.059, 0.8651], ["Si", 0.3264, 0.9914, 0.8982], ["O", 0.454, 0.1648, 0.8977], ["O", 0.4874, 0.9895, 0.6488], ["Si", 0.5181, 0.338, 0.8946], ["O", 0.9331, 0.3709, 0.8945], ["O", 0.4494, 0.5097, 0.9663], ["Hf", 0.389, 0.466, 0.8366], ["O", 0.6559, 0.8274, 0.649], ["O", 0.6647, 0.5189, 0.6946], ["O", 0.1234, 0.7464, 0.7646], ["O", 0.1862, 0.4919, 0.7005], ["Hf", 0.0527, 0.8607, 0.7411], ["O", 0.3154, 0.7003, 0.961], ["Si", 0.8044, 0.3938, 0.8812], ["N", 0.1104, 0.6573, 0.8255], ["O", 0.8422, 0.1281, 0.7452], ["Si", 0.6886, 0.04, 0.762], ["O", 0.4614, 0.0923, 0.8142], ["N", 0.3459, 0.69, 0.6518], ["O", 0.8349, 0.9348, 0.8165], ["O", 0.1335, 0.3061, 0.9637], ["Si", 0.1829, 0.68, 0.7896], ["Si", 0.4828, 0.5388, 0.9312], ["O", 0.2855, 0.0567, 0.7595], ["O", 0.5353, 0.0204, 0.9639], ["O", 0.1854, 0.6153, 0.9047], ["Hf", 0.3495, 0.205, 0.7915], ["N", 0.6361, 0.325, 0.6517], ["O", 0.9374, 0.7073, 0.7119], ["O", 0.5194, 0.2203, 0.7], ["Hf", 0.6667, 0.2539, 0.8117], ["N", 0.3188, 0.3821, 0.7936], ["O", 0.5092, 0.4189, 0.8651], ["O", 0.1288, 0.3067, 0.7505], ["Si", 0.8102, 0.6737, 0.6879], ["O", 0.9226, 0.5479, 0.8649], ["O", 0.9019, 0.7452, 0.8361], ["O", 0.6554, 0.6072, 0.9303], ["O", 0.1542, 0.5174, 0.7834], ["Hf", 0.0086, 0.3589, 0.6787], ["O", 0.8144, 0.4939, 0.8091], ["N", 0.0589, 0.2072, 0.9085], ["O", 0.6243, 0.6231, 0.7496], ["O", 0.8459, 0.679, 0.6521], ["O", 0.1132, 0.9771, 0.8128], ["Hf", 0.1386, 0.5392, 0.8632], ["Hf", 0.1814, 0.142, 0.678], ["O", 0.3409, 0.626, 0.849], ["Si", 0.7656, 0.0302, 0.829], ["O", 0.6693, 0.8734, 0.9627], ["Hf", 0.6823, 0.5707, 0.7864], ["Si", 0.1971, 0.0407, 0.846], ["O", 0.5231, 0.7131, 0.7036], ["O", 0.1784, 0.3445, 0.6505], ["O", 0.5014, 0.4911, 0.6493], ["O", 0.9786, 0.4541, 0.9626], ["Si", 0.3406, 0.8403, 0.6641], ["O", 0.1536, 0.353, 0.8568], ["Si", 0.0008, 0.1559, 0.737], ["Hf", 0.3545, 0.5301, 0.6785], ["N", 0.7023, 0.4164, 0.9073], ["Si", 0.6795, 0.0239, 0.9498], ["O", 0.2004, 0.8422, 0.6494], ["Hf", 0.9526, 0.284, 0.933], ["Hf", 0.4077, 0.8968, 0.8329], ["O", 0.748, 0.1023, 0.9193], ["Si", 0.5392, 0.3746, 0.6762], ["Si", 0.5349, 0.7025, 0.7415], ["O", 0.8878, 0.7694, 0.7799], ["O", 0.8577, 0.6423, 0.962], ["O", 0.5653, 0.3419, 0.7859], ["O", 0.3297, 0.1683, 0.6477], ["O", 0.6146, 0.8625, 0.7568], ["O", 0.1899, 0.0041, 0.7069], ["O", 0.8382, 0.1906, 0.6492], ["O", 0.3281, 0.1838, 0.9656], ["O", 0.022, 0.0202, 0.6498], ["Si", 0.2456, 0.4478, 0.7687], ["O", 0.6581, 0.3761, 0.9646], ["O", 0.7061, 0.2846, 0.855], ["Si", 0.6692, 0.8529, 0.6845], ["O", 0.8228, 0.1549, 0.9692], ["O", 0.8846, 0.1374, 0.8539], ["O", 0.4133, 0.3733, 0.9176], ["O", 0.1992, 0.9867, 0.9186], ["Si", 0.3293, 0.7156, 0.9239], ["Si", 0.7306, 0.5123, 0.9405], ["N", 0.2727, 0.9468, 0.8617], ["O", 0.8361, 0.3157, 0.7011], ["O", 0.0084, 0.0062, 0.9644], ["O", 0.3687, 0.5882, 0.7497], ["O", 0.7903, 0.8154, 0.6958], ["O", 0.6718, 0.9963, 0.6942], ["O", 0.3838, 0.8825, 0.9124], ["O", 0.3766, 0.3471, 0.6919], ["O", 0.0097, 0.4987, 0.6494], ["O", 0.3122, 0.2066, 0.8359], ["Hf", 0.1656, 0.1371, 0.9367], ["O", 0.605, 0.9417, 0.8446], ["Si", 0.9387, 0.616, 0.8314], ["Si", 0.0388, 0.1876, 0.8711], ["Si", 0.9356, 0.8664, 0.8103], ["O", 0.4367, 0.6489, 0.9173], ["O", 0.0318, 0.1825, 0.7008], ["O", 0.3542, 0.7969, 0.795], ["O", 0.0101, 0.0199, 0.7497], ["Hf", 0.4001, 0.0474, 0.7248], ["N", 0.7343, 0.1117, 0.7987], ["Hf", 0.6736, 0.1789, 0.6777], ["O", 0.3582, 0.8767, 0.6993], ["O", 0.5797, 0.6036, 0.817], ["O", 0.5702, 0.0817, 0.7501]]}, "structure_after_r2scan": {"lattice_angstrom": [[9.228, 5.328, 0.0], [-9.228, 5.328, 0.0], [0.0, 0.0, 44.722]], "sites_fractional": [["Si", 0.0024, 0.4995, 0.6132], ["Si", 0.1718, 0.8327, 0.6126], ["Si", 0.0048, 0.0017, 0.6135], ["Si", 0.1701, 0.3334, 0.6126], ["Si", 0.336, 0.6677, 0.613], ["Si", 0.3345, 0.1659, 0.6112], ["Si", 0.5032, 0.4971, 0.612], ["Si", 0.6664, 0.8315, 0.6126], ["Si", 0.5001, 0.9987, 0.6111], ["Si", 0.6623, 0.3323, 0.6141], ["Si", 0.8374, 0.6668, 0.6149], ["Si", 0.8357, 0.169, 0.6123], ["C", 0.1681, 0.6656, 0.5985], ["C", 0.3349, 0.9997, 0.5977], ["C", 0.168, 0.1674, 0.5981], ["C", 0.3366, 0.5009, 0.5993], ["C", 0.5021, 0.8332, 0.598], ["C", 0.5001, 0.3325, 0.5975], ["C", 0.6702, 0.6664, 0.5995], ["C", 0.8349, 0.9997, 0.5999], ["C", 0.6675, 0.1669, 0.5992], ["C", 0.8339, 0.4994, 0.6001], ["C", 0.0031, 0.8331, 0.6002], ["C", 0.0032, 0.3332, 0.5986], ["Si", 0.1667, 0.6663, 0.5566], ["Si", 0.3334, 0.9998, 0.5561], ["Si", 0.1666, 0.1669, 0.5564], ["Si", 0.3337, 0.5002, 0.5567], ["Si", 0.5002, 0.8331, 0.5563], ["Si", 0.5002, 0.3333, 0.5562], ["Si", 0.6676, 0.6664, 0.5569], ["Si", 0.8336, 0.9999, 0.557], ["Si", 0.6666, 0.1668, 0.5567], ["Si", 0.8332, 0.5, 0.5574], ["Si", 0.0005, 0.8329, 0.5572], ["Si", 0.0007, 0.3332, 0.5566], ["C", 0.1667, 0.5, 0.5425], ["C", 0.3333, 0.8333, 0.5425], ["C", 0.1667, 1.0, 0.5425], ["C", 0.3333, 0.3333, 0.5425], ["C", 0.5, 0.6667, 0.5425], ["C", 0.5, 0.1667, 0.5425], ["C", 0.6667, 0.5, 0.5425], ["C", 0.8333, 0.8333, 0.5425], ["C", 0.6667, 1.0, 0.5425], ["C", 0.8333, 0.3333, 0.5425], ["C", 0.0, 0.6667, 0.5425], ["C", 0.0, 0.1667, 0.5425], ["Si", 0.1667, 0.5, 0.5002], ["Si", 0.3333, 0.8333, 0.5002], ["Si", 0.1667, 1.0, 0.5002], ["Si", 0.3333, 0.3333, 0.5002], ["Si", 0.5, 0.6667, 0.5002], ["Si", 0.5, 0.1667, 0.5002], ["Si", 0.6667, 0.5, 0.5002], ["Si", 0.8333, 0.8333, 0.5002], ["Si", 0.6667, 1.0, 0.5002], ["Si", 0.8333, 0.3333, 0.5002], ["Si", 0.0, 0.6667, 0.5002], ["Si", 0.0, 0.1667, 0.5002], ["C", 0.1667, 0.6667, 0.4861], ["C", 0.3333, 0.0, 0.4861], ["C", 0.1667, 0.1667, 0.4861], ["C", 0.3333, 0.5, 0.4861], ["C", 0.5, 0.8333, 0.4861], ["C", 0.5, 0.3333, 0.4861], ["C", 0.6667, 0.6667, 0.4861], ["C", 0.8333, 0.0, 0.4861], ["C", 0.6667, 0.1667, 0.4861], ["C", 0.8333, 0.5, 0.4861], ["C", 0.0, 0.8333, 0.4861], ["C", 0.0, 0.3333, 0.4861], ["Si", 0.1667, 0.6667, 0.4439], ["Si", 0.3333, 0.0, 0.4439], ["Si", 0.1667, 0.1667, 0.4439], ["Si", 0.3333, 0.5, 0.4439], ["Si", 0.5, 0.8333, 0.4439], ["Si", 0.5, 0.3333, 0.4439], ["Si", 0.6667, 0.6667, 0.4439], ["Si", 0.8333, 0.0, 0.4439], ["Si", 0.6667, 0.1667, 0.4439], ["Si", 0.8333, 0.5, 0.4439], ["Si", 0.0, 0.8333, 0.4439], ["Si", 0.0, 0.3333, 0.4439], ["C", 1.0, 0.5, 0.4299], ["C", 0.1667, 0.8333, 0.4299], ["C", 0.0, 0.0, 0.4299], ["C", 0.1667, 0.3333, 0.4299], ["C", 0.3333, 0.6667, 0.4299], ["C", 0.3333, 0.1667, 0.4299], ["C", 0.5, 0.5, 0.4299], ["C", 0.6667, 0.8333, 0.4299], ["C", 0.5, 1.0, 0.4299], ["C", 0.6667, 0.3333, 0.4299], ["C", 0.8333, 0.6667, 0.4299], ["C", 0.8333, 0.1667, 0.4299], ["Si", 1.0, 0.5, 0.3876], ["Si", 0.1667, 0.8333, 0.3876], ["Si", 0.0, 0.0, 0.3876], ["Si", 0.1667, 0.3333, 0.3876], ["Si", 0.3333, 0.6667, 0.3876], ["Si", 0.3333, 0.1667, 0.3876], ["Si", 0.5, 0.5, 0.3876], ["Si", 0.6667, 0.8333, 0.3876], ["Si", 0.5, 1.0, 0.3876], ["Si", 0.6667, 0.3333, 0.3876], ["Si", 0.8333, 0.6667, 0.3876], ["Si", 0.8333, 0.1667, 0.3876], ["C", 0.1667, 0.6667, 0.3735], ["C", 0.3333, 0.0, 0.3735], ["C", 0.1667, 0.1667, 0.3735], ["C", 0.3333, 0.5, 0.3735], ["C", 0.5, 0.8333, 0.3735], ["C", 0.5, 0.3333, 0.3735], ["C", 0.6667, 0.6667, 0.3735], ["C", 0.8333, 0.0, 0.3735], ["C", 0.6667, 0.1667, 0.3735], ["C", 0.8333, 0.5, 0.3735], ["C", 0.0, 0.8333, 0.3735], ["C", 0.0, 0.3333, 0.3735], ["H", 0.1667, 0.6667, 0.3495], ["H", 0.3333, 0.0, 0.3495], ["H", 0.1667, 0.1667, 0.3495], ["H", 0.3333, 0.5, 0.3495], ["H", 0.5, 0.8333, 0.3495], ["H", 0.5, 0.3333, 0.3495], ["H", 0.6667, 0.6667, 0.3495], ["H", 0.8333, 0.0, 0.3495], ["H", 0.6667, 0.1667, 0.3495], ["H", 0.8333, 0.5, 0.3495], ["H", 0.0, 0.8333, 0.3495], ["H", 0.0, 0.3333, 0.3495], ["Si", 0.9912, 0.4873, 0.9973], ["Si", 0.165, 0.8327, 0.0062], ["Si", 0.0003, 0.0019, 0.0001], ["Si", 0.1597, 0.3278, 0.9991], ["Si", 0.3298, 0.6703, 0.997], ["Si", 0.3316, 0.1717, 0.0004], ["Si", 0.4904, 0.5006, 0.0003], ["Si", 0.667, 0.8376, 0.9987], ["Si", 0.5049, 0.0033, 0.9996], ["Si", 0.6632, 0.3407, 0.0003], ["Si", 0.8366, 0.6599, 0.9978], ["Si", 0.8325, 0.1669, 0.0048], ["C", 0.1608, 0.6626, 0.0119], ["C", 0.3346, 0.001, 0.0126], ["C", 0.1647, 0.1661, 0.0151], ["C", 0.3249, 0.5017, 0.0134], ["C", 0.4977, 0.8325, 0.0132], ["C", 0.4967, 0.3365, 0.0147], ["C", 0.6682, 0.6675, 0.0109], ["C", 0.8324, 0.9976, 0.0152], ["C", 0.6642, 0.1715, 0.0147], ["C", 0.8338, 0.4985, 0.0143], ["C", 0.9972, 0.8314, 0.0132], ["C", 0.9994, 0.3324, 0.0153], ["Si", 0.1652, 0.6647, 0.0561], ["Si", 0.3341, 0.0004, 0.0566], ["Si", 0.1662, 0.1674, 0.0564], ["Si", 0.3313, 0.5003, 0.0557], ["Si", 0.4996, 0.8325, 0.0557], ["Si", 0.4993, 0.3344, 0.0564], ["Si", 0.6672, 0.6667, 0.0551], ["Si", 0.8334, 0.9991, 0.0567], ["Si", 0.666, 0.168, 0.0566], ["Si", 0.8334, 0.4992, 0.0561], ["Si", 0.9987, 0.8325, 0.0566], ["Si", 0.0003, 0.3337, 0.0567], ["C", 0.1667, 0.5, 0.0703], ["C", 0.3333, 0.8333, 0.0703], ["C", 0.1667, 1.0, 0.0703], ["C", 0.3333, 0.3333, 0.0703], ["C", 0.5, 0.6667, 0.0703], ["C", 0.5, 0.1667, 0.0703], ["C", 0.6667, 0.5, 0.0703], ["C", 0.8333, 0.8333, 0.0703], ["C", 0.6667, 1.0, 0.0703], ["C", 0.8333, 0.3333, 0.0703], ["C", 0.0, 0.6667, 0.0703], ["C", 0.0, 0.1667, 0.0703], ["Si", 0.1667, 0.5, 0.1126], ["Si", 0.3333, 0.8333, 0.1126], ["Si", 0.1667, 1.0, 0.1126], ["Si", 0.3333, 0.3333, 0.1126], ["Si", 0.5, 0.6667, 0.1126], ["Si", 0.5, 0.1667, 0.1126], ["Si", 0.6667, 0.5, 0.1126], ["Si", 0.8333, 0.8333, 0.1126], ["Si", 0.6667, 1.0, 0.1126], ["Si", 0.8333, 0.3333, 0.1126], ["Si", 0.0, 0.6667, 0.1126], ["Si", 0.0, 0.1667, 0.1126], ["C", 0.1667, 0.6667, 0.1267], ["C", 0.3333, 0.0, 0.1267], ["C", 0.1667, 0.1667, 0.1267], ["C", 0.3333, 0.5, 0.1267], ["C", 0.5, 0.8333, 0.1267], ["C", 0.5, 0.3333, 0.1267], ["C", 0.6667, 0.6667, 0.1267], ["C", 0.8333, 0.0, 0.1267], ["C", 0.6667, 0.1667, 0.1267], ["C", 0.8333, 0.5, 0.1267], ["C", 0.0, 0.8333, 0.1267], ["C", 0.0, 0.3333, 0.1267], ["Si", 0.1667, 0.6667, 0.1689], ["Si", 0.3333, 0.0, 0.1689], ["Si", 0.1667, 0.1667, 0.1689], ["Si", 0.3333, 0.5, 0.1689], ["Si", 0.5, 0.8333, 0.1689], ["Si", 0.5, 0.3333, 0.1689], ["Si", 0.6667, 0.6667, 0.1689], ["Si", 0.8333, 0.0, 0.1689], ["Si", 0.6667, 0.1667, 0.1689], ["Si", 0.8333, 0.5, 0.1689], ["Si", 0.0, 0.8333, 0.1689], ["Si", 0.0, 0.3333, 0.1689], ["C", 1.0, 0.5, 0.1829], ["C", 0.1667, 0.8333, 0.1829], ["C", 0.0, 0.0, 0.1829], ["C", 0.1667, 0.3333, 0.1829], ["C", 0.3333, 0.6667, 0.1829], ["C", 0.3333, 0.1667, 0.1829], ["C", 0.5, 0.5, 0.1829], ["C", 0.6667, 0.8333, 0.1829], ["C", 0.5, 1.0, 0.1829], ["C", 0.6667, 0.3333, 0.1829], ["C", 0.8333, 0.6667, 0.1829], ["C", 0.8333, 0.1667, 0.1829], ["Si", 1.0, 0.5, 0.2252], ["Si", 0.1667, 0.8333, 0.2252], ["Si", 0.0, 0.0, 0.2252], ["Si", 0.1667, 0.3333, 0.2252], ["Si", 0.3333, 0.6667, 0.2252], ["Si", 0.3333, 0.1667, 0.2252], ["Si", 0.5, 0.5, 0.2252], ["Si", 0.6667, 0.8333, 0.2252], ["Si", 0.5, 1.0, 0.2252], ["Si", 0.6667, 0.3333, 0.2252], ["Si", 0.8333, 0.6667, 0.2252], ["Si", 0.8333, 0.1667, 0.2252], ["C", 0.1667, 0.6667, 0.2393], ["C", 0.3333, 0.0, 0.2393], ["C", 0.1667, 0.1667, 0.2393], ["C", 0.3333, 0.5, 0.2393], ["C", 0.5, 0.8333, 0.2393], ["C", 0.5, 0.3333, 0.2393], ["C", 0.6667, 0.6667, 0.2393], ["C", 0.8333, 0.0, 0.2393], ["C", 0.6667, 0.1667, 0.2393], ["C", 0.8333, 0.5, 0.2393], ["C", 0.0, 0.8333, 0.2393], ["C", 0.0, 0.3333, 0.2393], ["H", 0.1667, 0.6667, 0.2632], ["H", 0.3333, 0.0, 0.2632], ["H", 0.1667, 0.1667, 0.2632], ["H", 0.3333, 0.5, 0.2632], ["H", 0.5, 0.8333, 0.2632], ["H", 0.5, 0.3333, 0.2632], ["H", 0.6667, 0.6667, 0.2632], ["H", 0.8333, 0.0, 0.2632], ["H", 0.6667, 0.1667, 0.2632], ["H", 0.8333, 0.5, 0.2632], ["H", 0.0, 0.8333, 0.2632], ["H", 0.0, 0.3333, 0.2632], ["O", 0.0824, 0.0478, 0.8653], ["Si", 0.3309, 0.9815, 0.898], ["O", 0.46, 0.1543, 0.8975], ["O", 0.4863, 0.9822, 0.6487], ["Si", 0.5246, 0.3278, 0.8946], ["O", 0.9398, 0.3598, 0.8934], ["O", 0.4561, 0.5048, 0.9654], ["Hf", 0.3948, 0.4509, 0.8363], ["O", 0.6549, 0.8201, 0.649], ["O", 0.6658, 0.5121, 0.6939], ["O", 0.1291, 0.733, 0.7637], ["O", 0.1864, 0.4839, 0.7007], ["Hf", 0.056, 0.8489, 0.7409], ["O", 0.3178, 0.6924, 0.9607], ["Si", 0.8106, 0.384, 0.8808], ["N", 0.1174, 0.6449, 0.825], ["O", 0.8424, 0.1157, 0.7445], ["Si", 0.6901, 0.0275, 0.7619], ["O", 0.467, 0.0794, 0.8142], ["N", 0.3454, 0.6818, 0.6516], ["O", 0.8394, 0.9219, 0.8155], ["O", 0.1354, 0.3015, 0.9629], ["Si", 0.1891, 0.6683, 0.789], ["Si", 0.4897, 0.5315, 0.9304], ["O", 0.286, 0.0442, 0.7595], ["O", 0.5364, 0.0178, 0.9634], ["O", 0.191, 0.6018, 0.9045], ["Hf", 0.3546, 0.1897, 0.7917], ["N", 0.6334, 0.3156, 0.6515], ["O", 0.9403, 0.6994, 0.7109], ["O", 0.517, 0.2077, 0.7001], ["Hf", 0.673, 0.2421, 0.8113], ["N", 0.3234, 0.3668, 0.7935], ["O", 0.519, 0.4062, 0.8645], ["O", 0.1309, 0.2915, 0.7506], ["Si", 0.8118, 0.6669, 0.6873], ["O", 0.9286, 0.5377, 0.8647], ["O", 0.9083, 0.7335, 0.8358], ["O", 0.6615, 0.5987, 0.9285], ["O", 0.1626, 0.5069, 0.7824], ["Hf", 0.009, 0.3528, 0.6787], ["O", 0.8227, 0.4824, 0.8087], ["N", 0.0603, 0.1973, 0.9084], ["O", 0.6349, 0.6152, 0.7494], ["O", 0.8459, 0.6723, 0.6516], ["O", 0.119, 0.9669, 0.8129], ["Hf", 0.1433, 0.5242, 0.8628], ["Hf", 0.1811, 0.1323, 0.6781], ["O", 0.3437, 0.6086, 0.8484], ["Si", 0.768, 0.0148, 0.8285], ["O", 0.6703, 0.8706, 0.9623], ["Hf", 0.6885, 0.5563, 0.786], ["Si", 0.2014, 0.0302, 0.8463], ["O", 0.5269, 0.7041, 0.7037], ["O", 0.1777, 0.3384, 0.6503], ["O", 0.501, 0.4846, 0.649], ["O", 0.9788, 0.4509, 0.9619], ["Si", 0.3401, 0.8318, 0.6639], ["O", 0.1532, 0.337, 0.8559], ["Si", 0.0012, 0.1433, 0.7366], ["Hf", 0.3544, 0.5237, 0.6788], ["N", 0.7095, 0.4064, 0.9073], ["Si", 0.6801, 0.0204, 0.9492], ["O", 0.2009, 0.8353, 0.6491], ["Hf", 0.9567, 0.2778, 0.9325], ["Hf", 0.4108, 0.8831, 0.8327], ["O", 0.7488, 0.0963, 0.9185], ["Si", 0.5389, 0.3689, 0.6754], ["Si", 0.5404, 0.6899, 0.7415], ["O", 0.8956, 0.7575, 0.7797], ["O", 0.8603, 0.6398, 0.9617], ["O", 0.5716, 0.3279, 0.7852], ["O", 0.328, 0.1624, 0.6474], ["O", 0.6159, 0.8498, 0.7566], ["O", 0.1928, 0.9944, 0.7065], ["O", 0.8367, 0.1856, 0.6491], ["O", 0.33, 0.1787, 0.965], ["O", 0.0229, 0.0148, 0.6496], ["Si", 0.2502, 0.4323, 0.7685], ["O", 0.6595, 0.3721, 0.9644], ["O", 0.7132, 0.2744, 0.8547], ["Si", 0.6695, 0.8445, 0.6844], ["O", 0.8224, 0.1517, 0.9685], ["O", 0.886, 0.1219, 0.8535], ["O", 0.419, 0.3659, 0.9167], ["O", 0.2042, 0.979, 0.9184], ["Si", 0.3335, 0.7053, 0.9237], ["Si", 0.7374, 0.5065, 0.9401], ["N", 0.2763, 0.9353, 0.8616], ["O", 0.8365, 0.3093, 0.7012], ["O", 0.0083, 0.9986, 0.9641], ["O", 0.3753, 0.5685, 0.7488], ["O", 0.7929, 0.809, 0.695], ["O", 0.6704, 0.9876, 0.694], ["O", 0.3875, 0.8714, 0.9118], ["O", 0.3779, 0.3399, 0.6916], ["O", 0.0096, 0.4914, 0.6492], ["O", 0.3177, 0.1955, 0.8361], ["Hf", 0.1663, 0.126, 0.9364], ["O", 0.607, 0.9237, 0.8438], ["Si", 0.9459, 0.605, 0.8311], ["Si", 0.0395, 0.1743, 0.8709], ["Si", 0.9414, 0.8544, 0.8101], ["O", 0.4441, 0.6428, 0.9169], ["O", 0.032, 0.1738, 0.7005], ["O", 0.3605, 0.7871, 0.7944], ["O", 0.008, 0.0045, 0.7485], ["Hf", 0.4011, 0.0354, 0.7247], ["N", 0.7381, 0.0983, 0.7984], ["Hf", 0.6739, 0.1717, 0.6781], ["O", 0.3571, 0.8649, 0.6992], ["O", 0.5847, 0.5875, 0.8164], ["O", 0.5722, 0.0696, 0.75]]}, "definitions": "The barrier for holes is the channel's valence edge less the insulator's, and that for electrons is the insulator's conduction edge less the channel's. By our own rule, the glass's valence edge passes over one filled level for every 20 anions, which in oxides usually puts it 0.2 to 0.7 eV under the highest, and with nitrogen can put it further. Its conduction edge passes over up to as many empty levels that are spread over fewer than ten atoms.", "run_times": ["r²SCAN and HSE06 on the channel's crystal (8 atoms): 8 s on 16 vCPUs (Intel Xeon).", "melt, quench and vibrations of the glass with PET-MAD, 6 runs (110 atoms): 2,284 to 2,902 s each on 4 vCPUs (AMD EPYC).", "r²SCAN relaxation of the glass in the DFT code, 6 runs (110 atoms): 137 to 365 s each on 16 vCPUs (AMD EPYC, Intel Xeon).", "levels of the glass in the DFT code, once with HSE06 and twice with dielectric-dependent PBE0, 6 runs (110 atoms): 372 to 637 s each on 16 vCPUs (AMD EPYC, Intel Xeon).", "melt and quench of the insulator on the channel with PET-MAD, 10 runs (281 atoms): 1,074 to 1,912 s each on 16 vCPUs (AMD EPYC, Intel Xeon).", "r²SCAN relaxation of the stack in the DFT code, 10 runs (377 atoms): 269 to 599 s each on 16 vCPUs (AMD EPYC, Intel Xeon)."]}